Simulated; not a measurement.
{"formula": "Li2In2SiSe6", "space_group": "Cc", "property": "point defect", "of": {"defect": "Mg on In's site", "site": ["In", "4a", 0.0222, 0.4035, 0.3127]}, "method": {"name": "r²SCAN+rVV10 supercell at one k-point, searched from several starting structures in PBEsol, corrected for its size, and set against HSE06's band edges", "program": "VASP 6.6.1, with our DFT code for the band edges and the permittivity, and pydefect 0.10.1 for the correction", "known_error": "Twenty-four acceptors' levels were 0.26 eV from measured ones on average, and mostly too deep, and localised holes were up to 0.8 eV too deep; formation energies were 0.5 eV off for Schottky and Frenkel pairs, nearly all in halides, and a like calculation of neutral oxygen vacancies was 0.8 eV off."}, "notes": ["Charges from +3 to −1 were calculated, in a supercell of 66 atoms whose images lie 12.6 Å apart. There, at one mean-value k-point, away from Γ, VASP relaxed 21 defect structures with PBEsol, and then, with r²SCAN+rVV10, the best at each charge that the defect held. A relaxation stops, often at its first step in the second functional, once it is predicted to gain under 4 meV more in the first or 8 meV in the second, and that gain is counted. One that runs out of steps may have up to 50 meV left. The size correction (after Kumagai and Oba) uses a static permittivity of 8.8 to 10.7 by axis. Of two sites it is on the one that is lowest at a charge of −1, by 0.01 eV in PBEsol. Its other charges were started only there, and on another site its levels may differ.", "The remaining notes are on the crystal's structure and ground state.", "The gap in r²SCAN+rVV10 is typically 20 to 30% too narrow, by our tests."], "caution": "Some of these results are doubtful; see the notes after them.", "values": {"host_band_gap_eV": 2.46, "stable_charges": [1, 0, -1], "transition_levels": [{"charges": "+1/0", "above_valence_band_eV": null, "below_conduction_band_eV": null}, {"charges": "0/-1", "above_valence_band_eV": 0.62, "below_conduction_band_eV": 1.84, "kind": "hole localised at the defect"}], "formation_energy_with_fermi_level_at_valence_band_top_eV": {"+3": 1.2, "+2": 1.23, "+1": 0.64, "0": 0.97, "-1": 1.59}, "formation_energy_with_fermi_level_in_mid_gap_eV": 0.36, "growth_for_these_energies": {"favours_the_defect": "most", "chemical_potentials_from_elements_at_0_K_eV": {"Mg": -3.01, "In": -1.91}, "in_equilibrium_with": ["solid MgSe₂ from the Materials Project", "solid Li₄SiSe₄ from our own calculations", "solid Mg₂SiSe₄ from the Materials Project"]}, "unpaired_electrons": {"+1": 0, "0": 1, "-1": 0}, "capture_of_a_carrier": {"charge_before": 0, "captures": "electron", "zero_phonon_line_eV": 1.84, "relaxation_energy_eV": 0.74, "mean_phonon_energy_meV": 26, "huang_rhys_factor": 28.4, "classical_barrier_to_nonradiative_capture_eV": 0.4, "emission_peak_if_radiative_eV": 1.1, "emission_width_at_300_K_eV": 0.48}}, "structure": {"cell": {"a": 12.67, "b": 7.368, "c": 12.614, "beta": 109.92}, "sites": [["Li", "4a", 0, 0.1016, 0], ["Li", "4a", 0.2102, 0.3007, 0.6654], ["In", "4a", 0.0222, 0.4035, 0.3127], ["In", "4a", 0.3441, 0.0674, 0.0095], ["Si", "4a", 0.2749, 0.2328, 0.2516], ["Se", "4a", 0.0178, 0.2544, 0.4978], ["Se", "4a", 0.1979, 0.2638, 0.0627], ["Se", "4a", 0.2044, 0.0191, 0.8029], ["Se", "4a", 0.2305, 0.4795, 0.335], ["Se", "4a", 0.3959, 0.2364, 0.6222], ["Se", "4a", 0.4635, 0.2485, 0.3021]], "relaxed_in": "r²SCAN+rVV10", "starting_structure": "a measured one from the Crystallography Open Database"}, "ground_state": {"method": "r²SCAN+rVV10", "program": "our DFT code", "energy_above_hull_meV_per_atom": 0, "magnetic_order": "none"}, "notes_on_the_results": {"notes": ["Aligned by the mean electrostatic potential, HSE06's valence-band top lies 0.32 eV below r²SCAN+rVV10's, and its conduction-band bottom 0.20 eV above r²SCAN+rVV10's, whose gap is 1.94 eV with the supercell's settings. Unless it is said below, a deep level stays put while those edges move, so its depth changes by that edge's shift.", "The level (+1/0) isn't settled, since if the localised hole comes out too deep, it comes out too near the valence band. The crossing (+1/−1) doesn't depend on that, and lies 0.48 eV above the valence-band top. At the level (0/−1) the hole is localised on a pair of Se that were 3.71 Å apart. Its energy is taken from the orbital that it empties, in the distorted cell with that orbital filled, since r²SCAN would spread it out, and moves with the valence-band top from r²SCAN to HSE06.", "At a charge of −1, it has 4 Se at 2.56 to 2.61 Å, where In had 4 Se at 2.60 to 2.64 Å. At a charge of +1, it has 4 Se at 2.54 to 2.73 Å, where In had 4 Se at 2.60 to 2.64 Å, and lies 0.5 Å off the site, and one Se atom has moved 1.0 Å off its site, and two Se have formed a bond of 2.41 Å. At a charge of 0 the defect has the localised hole. It is shared by two Se, which close from 3.71 to 3.32 Å and hold 46% and 37% of its orbital.", "At a charge of +3 it or the atoms near it can rearrange, but the best such structure that was found misses being stable by 0.57 eV where it comes nearest: it has 5 Se at 2.50 to 2.87 Å, where In had 4 Se at 2.60 to 2.64 Å, and lies 1.5 Å off the site, and one Se atom has moved 2.2 Å off its site, and two Se have formed a bond of 2.40 Å.", "At a charge of 0 the defect can capture an electron from the conduction-band bottom, which frees 1.84 eV. The atoms then move, by 5.3 amu^½ Å in mass-weighted distance, and give 0.74 eV to phonons, so the emission peaks at 1.10 eV. Of that relaxation, 0.13 eV is the correction for the cell's size, mostly for the ions' polarisation beyond it. The motion and its forces are only those within the cell. By the forces that set off that motion, the phonons' mean energy is 26 meV, and so the Huang–Rhys factor is 28. That makes the band 0.33 eV wide at half its height in the cold, and 0.48 eV at 300 K. The two states' parabolas cross 0.40 eV up, which is the classical barrier to capture without light. Any error in HSE06's gap passes into these energies. Stiff modes rule the phonons' mean energy, so the Huang–Rhys factor is a lower bound. In our tests in GaN, this method's emission peaks were 0.15 to 0.9 eV too low.", "These numbers aren't settled, and are only for information. Counted from the valence-band top, the runs put the level (+1/0) at 0.34 eV.", "With the Fermi level less than 0.86 eV below the conduction-band bottom its energy is below zero, so it would form until it had pushed the Fermi level back.", "The charge 0 is stable by only 0.14 eV, which is within this method's error, so it may not be stable at all. This Mg has no valence electron left to give once the defect's charge is −1, so at +1 the further holes are on the host's atoms. Only the nearest neighbours are listed, so longer bonds may be left out. HSE06 often makes so wide a gap too narrow, by a few tenths of an eV or, in the widest, by over 2 eV, so levels may lie further from one edge or both than is given, and one just inside the true gap may be missed. The edges' error also passes into the formation energies of charged states, and of those with a shallow or localised carrier."]}, "run_times": {"this_property": ["Our DFT code, r²SCAN single point (22 atoms, 24 k-points): 23 s on 4 vCPUs (AMD EPYC).", "Our DFT code, r²SCAN single point (22 atoms, 75 k-points): 15 s on 16 vCPUs (AMD EPYC).", "Our DFT code, r²SCAN single point with band energies (22 atoms, 24 k-points, bands at 54 k-points): 36 s on 16 vCPUs (Intel Xeon).", "Our DFT code, r²SCAN single point with band energies (22 atoms, 24 k-points, bands at 5 k-points): 22 s on 4 vCPUs (AMD EPYC).", "Our DFT code, HSE06 single point (22 atoms, 24 k-points): 2.8 min on 32 vCPUs (Intel Xeon).", "Our DFT code, r²SCAN single point with band energies (22 atoms, 32 k-points, bands at 4 k-points): 57 s on 4 vCPUs (Intel Xeon).", "Our DFT code, r²SCAN DFPT Γ-point phonons, permittivity and Born charges with their ground state (22 atoms, 30 k-points, further k-points of its own for the field's response): 7.0 min on 16 vCPUs (Intel Xeon).", "pydefect, finite-size charge corrections, 29 runs: 2 to 3 s each on 4 vCPUs, summing to 59 s.", "Its runs, timed or not, include those on the perfect crystal, and any on an element, but not those behind its hull of competing phases."]}}